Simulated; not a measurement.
{"formula": "Sc5CoAu4", "space_group": "P4/mmm", "property": "Bader charges", "method": {"name": "r²SCAN, with Bader's analysis of the density", "program": "our DFT code", "known_error": "In our tests on over 100 crystals, our DFT code's and VASP's mean charges of an element differed by 0.01 e in the median, and by about 0.3 e at most, in perchlorates, where our DFT code's match a calculation with all the electrons."}, "notes": ["Sites are numbered by element in the order of the structure's list, and are given only where an element's atoms differ by 0.05 e or more.", "A Bader charge is not an oxidation state: in a salt it's usually smaller, and in an alloy it also counts how the atoms share the space.", "Our own script averages the atoms' charges, and gives any maximum of the density on a bond between two like atoms of a non-metal or metalloid to those atoms.", "Electrons between the atoms, as in an electride, count as an atom's unless the density has a maximum there.", "The values leave out spin–orbit coupling.", "The remaining notes are on the crystal's structure and ground state.", "r²SCAN puts the magnetic metals Cr, Fe and Co too low in energy beside many of their compounds, so one that has been made can seem unstable, most of all where that element is among its competing phases.", "r²SCAN can give a metal moments that are too large, or that the real one lacks, and can choose the wrong order."], "structure": {"cell": {"a": 3.326, "c": 16.881}, "sites": [["Sc", "1a", 0, 0, 0], ["Sc", "2g", 0, 0, 0.2053], ["Sc", "2g", 0, 0, 0.4106], ["Co", "1d", 0.5, 0.5, 0.5], ["Au", "2h", 0.5, 0.5, 0.1027], ["Au", "2h", 0.5, 0.5, 0.3079]], "relaxed_in": "r²SCAN", "starting_structure": "a calculated one from the Alexandria database"}, "values": {"mean_charges_e": {"Sc": 1.61, "Co": -1.46, "Au": -1.65}, "charges_of_unlike_sites_e": {"Sc1": 1.65, "Sc2": 1.66, "Sc3": 1.54}, "mean_basin_volumes_Å3": {"Sc": 11.0, "Co": 22.1, "Au": 27.4}}, "ground_state": {"method": "r²SCAN", "program": "our DFT code", "energy_above_hull_meV_per_atom": 11, "magnetic_order": "antiferromagnetic"}, "run_times": {"this_property": ["Our DFT code, r²SCAN single point with Bader charges (20 atoms, 242 k-points, spin-polarised): 83 s on 16 vCPUs (AMD EPYC)."]}}